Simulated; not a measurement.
{"formula": "C12H9N3O2S", "space_group": "P-1", "property": "electric field gradients and quadrupole couplings", "method": {"name": "r²SCAN+rVV10", "program": "dft", "known_error": "In our tests on 74 crystals, 83 quadrupole couplings of various elements lay typically 10% from the measured ones, and within 25% four times in five, though small ones can be far off."}, "notes": ["The gradients are for atoms at rest. Vzz is the tensor's principal value of largest size. A coupling is the size of eQVzz/h, for the isotope's tabulated quadrupole moment Q (Stone, IAEA, INDC(NDS)-0833, 2021). A site's number counts its element's sites in the structure's order.", "Our tests had no ²H, and no ¹⁴N in a molecule. Where water or a CH₃, NH₃ or NH₄ group turns, a measured coupling is an average, and can be far smaller.", "The remaining notes are on the crystal's structure and ground state.", "In a crystal of molecules, the gap in r²SCAN+rVV10 was typically 35 to 45% narrower than by G₀W₀ in our tests."], "caution": "Some of these results are doubtful; see the notes after them.", "values": {"sites": {"C1": {"Vzz_1e21_V_per_m2": -1.85, "asymmetry": 0.85}, "C2": {"Vzz_1e21_V_per_m2": 2.83, "asymmetry": 0.22}, "C3": {"Vzz_1e21_V_per_m2": 3.93, "asymmetry": 0.15}, "C4": {"Vzz_1e21_V_per_m2": -3.4, "asymmetry": 0.39}, "C5": {"Vzz_1e21_V_per_m2": 2.59, "asymmetry": 0.33}, "C6": {"Vzz_1e21_V_per_m2": -2.75, "asymmetry": 0.35}, "C7": {"Vzz_1e21_V_per_m2": -3.05, "asymmetry": 0.72}, "C8": {"Vzz_1e21_V_per_m2": 2.75, "asymmetry": 0.2}, "C9": {"Vzz_1e21_V_per_m2": 3.07, "asymmetry": 0.52}, "C10": {"Vzz_1e21_V_per_m2": 3.89, "asymmetry": 0.52}, "C11": {"Vzz_1e21_V_per_m2": 1.93, "asymmetry": 0.2}, "C12": {"Vzz_1e21_V_per_m2": 3.02, "asymmetry": 0.28}, "H1": {"Vzz_1e21_V_per_m2": 2.77, "asymmetry": 0.05, "isotope": "2H", "quadrupole_coupling_size_MHz": 0.191, "highest_NQR_line_MHz": 0.146}, "H2": {"Vzz_1e21_V_per_m2": 1.61, "asymmetry": 0.25, "isotope": "2H", "quadrupole_coupling_size_MHz": 0.111, "highest_NQR_line_MHz": 0.09}, "H3": {"Vzz_1e21_V_per_m2": 2.81, "asymmetry": 0.08, "isotope": "2H", "quadrupole_coupling_size_MHz": 0.194, "highest_NQR_line_MHz": 0.149}, "H4": {"Vzz_1e21_V_per_m2": 2.55, "asymmetry": 0.07, "isotope": "2H", "quadrupole_coupling_size_MHz": 0.176, "highest_NQR_line_MHz": 0.135}, "H5": {"Vzz_1e21_V_per_m2": 2.93, "asymmetry": 0.05, "isotope": "2H", "quadrupole_coupling_size_MHz": 0.202, "highest_NQR_line_MHz": 0.154}, "H6": {"Vzz_1e21_V_per_m2": 2.75, "asymmetry": 0.07, "isotope": "2H", "quadrupole_coupling_size_MHz": 0.19, "highest_NQR_line_MHz": 0.146}, "H7": {"Vzz_1e21_V_per_m2": 2.44, "asymmetry": 0.06, "isotope": "2H", "quadrupole_coupling_size_MHz": 0.169, "highest_NQR_line_MHz": 0.129}, "H8": {"Vzz_1e21_V_per_m2": 3.0, "asymmetry": 0.09, "isotope": "2H", "quadrupole_coupling_size_MHz": 0.207, "highest_NQR_line_MHz": 0.16}, "H9": {"Vzz_1e21_V_per_m2": 2.89, "asymmetry": 0.06, "isotope": "2H", "quadrupole_coupling_size_MHz": 0.2, "highest_NQR_line_MHz": 0.153}, "O1": {"Vzz_1e21_V_per_m2": 18.2, "asymmetry": 0.7, "isotope": "17O", "quadrupole_coupling_size_MHz": 11.2, "highest_NQR_line_MHz": 3.13}, "O2": {"Vzz_1e21_V_per_m2": 13.7, "asymmetry": 0.19, "isotope": "17O", "quadrupole_coupling_size_MHz": 8.46, "highest_NQR_line_MHz": 2.52}, "N1": {"Vzz_1e21_V_per_m2": -8.05, "asymmetry": 0.12, "Vzz_axis": "at 56° to its shortest bond (to C)", "isotope": "14N", "quadrupole_coupling_size_MHz": 3.98, "highest_NQR_line_MHz": 3.1}, "N2": {"Vzz_1e21_V_per_m2": 7.24, "asymmetry": 0.69, "Vzz_axis": "along b", "isotope": "14N", "quadrupole_coupling_size_MHz": 3.58, "highest_NQR_line_MHz": 3.3}, "N3": {"Vzz_1e21_V_per_m2": -9.45, "asymmetry": 0.55, "Vzz_axis": "at 35° to its shortest bond (to C)", "isotope": "14N", "quadrupole_coupling_size_MHz": 4.67, "highest_NQR_line_MHz": 4.14}, "S": {"Vzz_1e21_V_per_m2": 20.7, "asymmetry": 0.67, "isotope": "33S", "quadrupole_coupling_size_MHz": 34.8, "highest_NQR_line_MHz": 18.7}}}, "structure": {"cell": {"a": 7.618, "b": 7.932, "c": 10.105, "alpha": 89.68, "beta": 68.98, "gamma": 73.73}, "sites": [["C", "2i", 0.0151, 0.2647, 0.4387], ["C", "2i", 0.0353, 0.1951, 0.5644], ["C", "2i", 0.1126, 0.7231, 0.3039], ["C", "2i", 0.1664, 0.1889, 0.3046], ["C", "2i", 0.1996, 0.0507, 0.5544], ["C", "2i", 0.2424, 0.599, 0.8814], ["C", "2i", 0.2595, 0.3387, 0.9574], ["C", "2i", 0.2686, 0.5838, 0.302], ["C", "2i", 0.278, 0.5269, 0.4317], ["C", "2i", 0.2896, 0.2033, 0.0545], ["C", "2i", 0.3233, 0.0465, 0.2976], ["C", "2i", 0.3391, 0.9781, 0.4231], ["H", "2i", 0.1, 0.7709, 0.2058], ["H", "2i", 0.1825, 0.5249, 0.7024], ["H", "2i", 0.212, -0.0015, 0.651], ["H", "2i", 0.2761, 0.0803, 0.0164], ["H", "2i", 0.3815, 0.5152, 0.2026], ["H", "2i", 0.4009, 0.4164, 0.4319], ["H", "2i", 0.4368, 0.1827, 0.0579], ["H", "2i", 0.4376, 0.9863, 0.1964], ["H", "2i", 0.4658, 0.8671, 0.4135], ["O", "2i", 0.1426, 0.2708, 0.1915], ["O", "2i", 0.2711, 0.5009, 0.9889], ["N", "2i", 0.1414, 0.5983, 0.5573], ["N", "2i", 0.2207, 0.4882, 0.793], ["N", "2i", 0.2281, 0.3256, 0.8414], ["S", "2i", 0.2389, 0.8074, 0.8757]], "relaxed_in": "r²SCAN+rVV10", "starting_structure": "a measured one from the Crystallography Open Database"}, "ground_state": {"method": "r²SCAN+rVV10", "program": "dft", "energy_above_hull_meV_per_atom": 283, "magnetic_order": "none"}, "notes_on_the_results": {"notes": ["By Löwdin's projections, N1's p orbital along the axis of Vzz holds 1.55 electrons, and the two across it 1.18 each on average; N2's p orbital along the axis of Vzz holds 1.04 electrons, and the two across it 1.41 each on average; N3's p orbital along the axis of Vzz holds 1.55 electrons, and the two across it 1.10 each on average. These counts move charge from anions to cations, so they compare only between sites with like neighbours, and to about 0.03 electron. In our tests such counts followed large changes of a gradient, but not always those of about 10%.", "Where the asymmetry is near 1, Vzz's sign and axis say little.", "The remaining notes are on the crystal's structure and ground state.", "Its volume ends 6% smaller than in the measured structure from which it began. The calculation leaves out thermal and zero-point expansion."]}, "run_times": {"this_property": ["r²SCAN+rVV10 single point with electric field gradients (54 atoms, 80 k-points): 39 s on 16 vCPUs (Intel Xeon).", "r²SCAN+rVV10 single point (54 atoms, 80 k-points): 22 s on 16 vCPUs (AMD EPYC).", "Together these used 16 vCPU-minutes."]}}